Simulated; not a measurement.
{"formula": "MgGeB2O6", "space_group": "C2/c", "property": "electric field gradients and quadrupole couplings", "method": {"name": "r²SCAN", "program": "dft", "known_error": "In our tests on 74 crystals, 83 quadrupole couplings of various elements lay typically 10% from the measured ones, and within 25% four times in five, though small ones can be far off."}, "notes": ["The gradients are for atoms at rest. Vzz is the tensor's principal value of largest size. A coupling is the size of eQVzz/h, for the isotope's tabulated quadrupole moment Q (Stone, IAEA, INDC(NDS)-0833, 2021). A site's number counts its element's sites in the structure's order.", "The remaining notes are on the crystal's structure and ground state.", "The gap in r²SCAN is typically 20 to 30% too narrow, by our tests."], "caution": "Some of these results are doubtful; see the notes after them.", "values": {"sites": {"Mg": {"Vzz_1e21_V_per_m2": 0.98, "asymmetry": 0.06, "isotope": "25Mg", "quadrupole_coupling_size_MHz": 4.72, "highest_NQR_line_MHz": 1.41}, "Ge": {"Vzz_1e21_V_per_m2": -14.9, "asymmetry": 0.13, "isotope": "73Ge", "quadrupole_coupling_size_MHz": 70.5, "highest_NQR_line_MHz": 11.7}, "B": {"Vzz_1e21_V_per_m2": 0.77, "asymmetry": 0.84, "Vzz_axis": "towards a neighbouring O", "isotope": "11B", "quadrupole_coupling_size_MHz": 0.751, "highest_NQR_line_MHz": 0.417}, "O1": {"Vzz_1e21_V_per_m2": -10.2, "asymmetry": 0.74, "isotope": "17O", "quadrupole_coupling_size_MHz": 6.34, "highest_NQR_line_MHz": 1.75}, "O2": {"Vzz_1e21_V_per_m2": 8.04, "asymmetry": 0.6, "isotope": "17O", "quadrupole_coupling_size_MHz": 4.97, "highest_NQR_line_MHz": 1.41}, "O3": {"Vzz_1e21_V_per_m2": -13.3, "asymmetry": 0.31, "isotope": "17O", "quadrupole_coupling_size_MHz": 8.2, "highest_NQR_line_MHz": 2.42}}}, "structure": {"cell": {"a": 9.247, "b": 8.187, "c": 5, "beta": 113.12}, "sites": [["Mg", "4e", 0, 0.1002, 0.25], ["Ge", "4e", 0, 0.7203, 0.25], ["B", "8f", 0.2068, 0.4199, 0.1703], ["O", "8f", 0.1107, 0.2769, 0.136], ["O", "8f", 0.1243, 0.1026, 0.6854], ["O", "8f", 0.1588, 0.4535, 0.8357]], "relaxed_in": "r²SCAN", "starting_structure": "a calculated one from the Alexandria database"}, "ground_state": {"method": "r²SCAN", "program": "dft", "energy_above_hull_meV_per_atom": 88, "magnetic_order": "none"}, "notes_on_the_results": {"notes": ["By Löwdin's projections, B's p orbital along the axis of Vzz holds 0.56 electrons, and the two across it 0.60 each on average. These counts move charge from anions to cations, so they compare only between sites with like neighbours, and to about 0.03 electron. In our tests an imbalance of under 0.2 electron followed the gradient poorly.", "Where the asymmetry is near 1, Vzz's sign and axis say little.", "The remaining notes are on the crystal's structure and ground state.", "The crystal lies 88 meV per atom above another structure of this formula, one from Alexandria in space group R-3."]}, "run_times": {"this_property": ["r²SCAN single point with electric field gradients (20 atoms, 245 k-points): 7 s on 16 vCPUs (AMD EPYC).", "r²SCAN single point (20 atoms, 245 k-points): 13 s on 16 vCPUs (AMD EPYC).", "Together these used 5.3 vCPU-minutes."]}}